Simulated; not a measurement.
{"material": "amorphous Si₈₄B₁₆ oxynitride with 21% N", "family": "silicate glasses and oxynitrides", "design": {"base": "Si", "second": "B", "second_percent": 16, "third": null, "third_percent": 0, "fourth": null, "fourth_percent": 0, "nitrogen": 21}, "nominal_atomic_percent": {"B": 5.84, "N": 13.33, "O": 50.14, "Si": 30.68}, "method": "One cell of this glass, which learned potentials quenched from the melt and DFT then relaxed. One cell's values scatter about the glass's. Springs kept the hot anions from pairing. So fast a quench leaves more disorder than a real glass has, and the composition may really crystallise or unmix. VASP then calculated the cells in r²SCAN+rVV10 at one k-point, without spin. A cell counts as relaxed if no force is over 0.15 eV/Å. A learned potential proposes how the ions follow a strain or a field, and directions in which it slides are pinned. That can leave one cell's modulus a fifth too high. The moduli are Voigt's averages, an upper bound. Neighbours are counted within 1.32 times the cation's usual distance to its three nearest anions, and their means are over the cations. The mean bond length averages each kind of bond's median. The formation energy is from the elements' crystals and molecules, whose runs had their own cutoff and k-meshes, with no correction. The electrons' responses are plain r²SCAN's. The spectrum is of independent electrons on a finer mesh, with the empty bands raised by HSE06's shift. Tauc's line is fitted where α is 30,000 to 200,000 per cm, and no gap is given where it ends well below the cells' lowest transitions. The index is at 633 nm, from ε∞ in a finite field, with that spectrum's dispersion.", "check_against_measurements": {"summary": "Against measurements on dense films and bulk glasses of oxides and oxynitrides, this method's mean error, and its root-mean-square error in a change, were: density 1% low and 5% (45 cases); Young's modulus 18% low and 21% (29 cases); index 1% high and 3% (34 cases); dielectric constant κ 3% low and 37% (76 cases); Tauc gap 13% low and 23% (31 cases, and 1 with no value). Over amorphous materials of all sorts, they were 1% high and 2% for 50 bond lengths, and 1% high and 13% for 53 coordination numbers. No formation energy or thermal conductivity was compared.", "properties": {"density": {"bar": "met", "least_change_taken_as_resolved": "12%"}, "Young's modulus": {"bar": "missed, with an error in a change of 21% (23% among films), against a bar of 11% and 64% for predicting no change", "least_change_taken_as_resolved": "26%"}, "refractive index": {"bar": "missed, with an error in a change of 4.1% among films, against a bar of 3.5% and 19% for predicting no change", "least_change_taken_as_resolved": "7%"}, "dielectric constant κ": {"bar": "missed, with an error in a change of 37% (45% among films), against a bar of 15% and 90% for predicting no change", "least_change_taken_as_resolved": "45%"}, "Tauc gap": {"bar": "missed, with an error in a change of 23%, against a bar of 9% and 39% for predicting no change", "least_change_taken_as_resolved": "26%"}, "mean bond length": {"bar": "missed, with an error in a change of 2.7% among films, against a bar of 2% and 22% for predicting no change", "least_change_taken_as_resolved": "4%"}, "mean coordination number": {"bar": "missed, with an error in a change of 13% (15% among films), against a bar of 10% and 69% for predicting no change", "least_change_taken_as_resolved": "17%"}}}, "caution": "Some of these results are doubtful; see the notes after them.", "atoms_in_the_cell": {"B": 6, "N": 14, "O": 50, "Si": 31}, "density_g_per_cm3": 2.326, "youngs_modulus_gpa": 88.634, "mean_coordination": 3.73, "mean_bond_length_angstrom": 1.615, "formation_energy_ev_per_atom": -2.393, "bulk_modulus_gpa": 55.925, "shear_modulus_gpa": 35.859, "failures": [], "structure_from_the_learned_potential": {"cubic_cell_side_angstrom": 11.15, "positions_angstrom": {"B": [[5.934, 8.6, 8.827], [7.26, 9.147, 10.664], [7.127, 8.1, 4.407], [2.469, 6.873, 2.662], [2.011, 4.559, 6.454], [0.55, 3.665, 2.121]], "N": [[6.104, 7.09, 4.209], [10.824, 10.56, 0.72], [1.473, 7.221, 1.946], [3.637, 6.408, 3.27], [6.017, 7.246, 9.44], [1.596, 2.986, 2.873], [8.034, 3.129, 2.802], [6.043, 2.69, 0.621], [1.27, 0.585, 9.962], [5.922, 4.762, 2.666], [6.564, 8.722, 0.739], [10.733, 4.182, 3.094], [1.467, 8.794, 10.696], [1.839, 3.48, 9.702]], "O": [[0.565, 3.786, 0.787], [5.265, 9.03, 7.707], [6.538, 1.868, 9.262], [2.641, 3.529, 7.122], [10.448, 7.082, 0.244], [9.706, 1.384, 7.001], [10.827, 9.738, 9.201], [8.567, 10.852, 8.684], [4.149, 8.767, 4.418], [3.315, 10.12, 9.11], [8.063, 7.896, 5.389], [9.126, 1.325, 4.412], [4.684, 0.615, 7.673], [8.996, 5.065, 1.156], [7.182, 9.155, 3.566], [1.694, 4.538, 5.127], [0.088, 2.653, 5.355], [8.725, 10.296, 6.106], [7.232, 5.224, 7.611], [6.25, 4.53, 9.881], [7.903, 3.236, 5.647], [2.867, 7.723, 8.484], [4.266, 2.89, 9.46], [10.298, 9.786, 3.318], [8.578, 8.98, 10.446], [8.242, 10.534, 1.775], [6.056, 4.82, 5.282], [8.324, 5.557, 3.716], [0.13, 0.09, 5.28], [10.497, 4.833, 10.025], [3.131, 10.035, 6.488], [4.271, 2.092, 2.821], [8.314, 6.117, 9.953], [5.031, 6.342, 0.81], [3.517, 4.301, 1.545], [9.072, 8.376, 7.811], [3.85, 5.317, 8.503], [6.393, 1.488, 4.147], [3.97, 0.141, 4.367], [5.647, 10.875, 2.34], [2.787, 1.949, 0.677], [4.041, 8.382, 10.85], [1.567, 6.033, 10.707], [3.988, 6.765, 6.138], [1.787, 5.763, 7.084], [10.662, 8.648, 5.594], [5.695, 3.054, 7.118], [6.459, 9.601, 9.61], [7.087, 0.906, 6.877], [1.728, 9.592, 4.288]], "Si": [[3.188, 3.829, 8.669], [4.501, 5.469, 2.051], [0.151, 9.782, 4.603], [6.619, 3.433, 1.893], [9.158, 8.747, 6.223], [4.129, 10.254, 7.737], [9.112, 4.519, 2.695], [7.819, 2.273, 4.302], [8.521, 0.307, 7.217], [0.933, 7.364, 0.35], [9.291, 9.451, 9.047], [5.952, 1.588, 7.781], [9.822, 10.27, 1.87], [6.776, 4.09, 6.512], [5.087, 0.82, 3.412], [5.423, 7.629, 11.096], [9.542, 5.799, 10.931], [0.759, 3.582, 4.248], [3.068, 2.799, 2.012], [10.332, 1.352, 5.517], [0.865, 4.582, 10.533], [2.877, 8.714, 9.786], [3.196, 9.967, 4.885], [0.551, 10.32, 10.485], [1.943, 1.914, 10.461], [4.449, 7.211, 4.624], [5.786, 3.003, 10.178], [3.178, 6.474, 7.549], [6.938, 5.78, 9.151], [6.824, 9.771, 2.102], [6.708, 5.532, 3.985]]}}, "structure_relaxed_by_dft": {"cubic_cell_side_angstrom": 11.13, "positions_angstrom": {"B": [[5.925, 8.581, 8.805], [7.243, 9.134, 10.664], [7.111, 8.078, 4.403], [2.45, 6.869, 2.672], [2.035, 4.541, 6.426], [0.553, 3.654, 2.1]], "N": [[6.087, 7.076, 4.189], [10.77, 10.602, 0.681], [1.434, 7.224, 1.983], [3.628, 6.395, 3.262], [5.998, 7.227, 9.416], [1.586, 2.955, 2.857], [8.035, 3.131, 2.796], [6.024, 2.658, 0.631], [1.258, 0.606, 9.894], [5.908, 4.736, 2.668], [6.541, 8.697, 0.753], [10.728, 4.193, 3.079], [1.452, 8.806, 10.702], [1.85, 3.5, 9.677]], "O": [[0.572, 3.775, 0.766], [5.257, 9.024, 7.683], [6.548, 1.866, 9.231], [2.681, 3.52, 7.096], [10.424, 7.089, 0.262], [9.685, 1.361, 6.991], [10.814, 9.711, 9.173], [8.537, 10.812, 8.67], [4.158, 8.769, 4.423], [3.321, 10.101, 9.125], [8.042, 7.857, 5.388], [9.118, 1.313, 4.402], [4.664, 0.617, 7.664], [8.974, 5.056, 1.146], [7.166, 9.147, 3.579], [1.73, 4.516, 5.095], [0.085, 2.659, 5.348], [8.708, 10.255, 6.091], [7.232, 5.206, 7.598], [6.255, 4.51, 9.87], [7.904, 3.226, 5.638], [2.83, 7.716, 8.472], [4.275, 2.881, 9.44], [10.3, 9.779, 3.29], [8.56, 8.96, 10.436], [8.213, 10.516, 1.77], [6.045, 4.81, 5.273], [8.317, 5.561, 3.709], [0.14, 0.083, 5.275], [10.493, 4.862, 9.996], [3.102, 10.01, 6.494], [4.26, 2.088, 2.814], [8.292, 6.122, 9.944], [5.046, 6.302, 0.807], [3.495, 4.291, 1.535], [9.055, 8.338, 7.804], [3.854, 5.321, 8.489], [6.385, 1.489, 4.132], [3.954, 0.16, 4.385], [5.615, 10.845, 2.348], [2.78, 1.933, 0.662], [4.004, 8.318, 10.845], [1.584, 6.05, 10.719], [3.977, 6.766, 6.128], [1.784, 5.742, 7.066], [10.646, 8.613, 5.57], [5.683, 3.047, 7.093], [6.431, 9.572, 9.611], [7.064, 0.886, 6.851], [1.732, 9.569, 4.276]], "Si": [[3.206, 3.825, 8.65], [4.489, 5.448, 2.05], [0.153, 9.756, 4.59], [6.625, 3.427, 1.877], [9.143, 8.705, 6.214], [4.11, 10.236, 7.736], [9.105, 4.524, 2.69], [7.815, 2.267, 4.287], [8.496, 0.287, 7.202], [0.928, 7.376, 0.382], [9.275, 9.417, 9.036], [5.938, 1.583, 7.76], [9.8, 10.29, 1.855], [6.772, 4.08, 6.495], [5.07, 0.822, 3.414], [5.406, 7.6, 11.076], [9.526, 5.808, 10.911], [0.767, 3.573, 4.229], [3.058, 2.785, 2.001], [10.322, 1.348, 5.512], [0.878, 4.603, 10.513], [2.853, 8.697, 9.785], [3.189, 9.956, 4.89], [0.544, 10.329, 10.454], [1.92, 1.931, 10.432], [4.438, 7.205, 4.609], [5.791, 2.982, 10.167], [3.165, 6.474, 7.536], [6.924, 5.766, 9.134], [6.8, 9.748, 2.112], [6.698, 5.522, 3.975]]}}, "notes_on_the_results": {"known_limit": "Over the 6 cells of amorphous Si₈₄B₁₆ oxynitride with 21% N, 8 of the 36 B atoms have only two neighbours. The learned potential's fast quench often leaves such atoms, so boron's coordination here, and the properties that depend on it, needn't be a real glass's."}, "run_times": ["melt and quench on the learned potential PET-MAD-S 1.6 (with VASP's single points, to correct its pressure), 6 runs (96 to 104 atoms): 6,336 to 7,091 s each on 4 vCPUs (AMD EPYC).", "r²SCAN+rVV10 relaxation in VASP, 6 runs (96 to 104 atoms): 211 to 835 s each on 16 vCPUs (AMD EPYC, Intel Xeon).", "r²SCAN response to a field in VASP, 4 runs (104 atoms): 699 to 1,884 s each on 16 vCPUs (AMD EPYC, Intel Xeon).", "r²SCAN+rVV10 force constants in VASP, 4 runs (104 atoms): 405 to 801 s each on 16 vCPUs (AMD EPYC, Intel Xeon).", "r²SCAN+rVV10 elastic constants in VASP, 6 runs (96 to 104 atoms): 689 to 1,688 s each on 16 vCPUs (AMD EPYC, Intel Xeon).", "HSE06 levels in VASP, 4 runs (104 atoms): 131 to 311 s each on 16 vCPUs (AMD EPYC).", "r²SCAN optical spectrum in VASP, 4 runs (104 atoms): 382 to 1,091 s each on 16 vCPUs (AMD EPYC, Intel Xeon)."]}